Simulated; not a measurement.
{"fragment": "CCHCHCHC", "formula": "C5H3", "face": "RhAl(110)", "about": "Part of a network of reactions for the thermal atomic layer deposition of RhAl on itself. The slab was cut from the crystal at rev-vdW-DF2's lattice (a = 2.990 Å), and is 6.4 Å thick, with its lowest 50% of atoms held and Al and Rh outermost. In rev-vdW-DF2 it had the lowest surface energy of 8 endings of 5 low-index faces that aren't polar, each in its smallest cell, at chemical potentials midway between those of the film's equilibria with its two neighbouring solids. In rev-vdW-DF2's tests of this slab with Cl, CO and an adatom, a finer k-mesh than the energies' moved an energy of adsorption by up to 0.04 eV (2.3%), a wider cell (where the site was the same) by 0.009 eV (0.5%), and more held layers by 0.06 eV (3.7%), where the percentages are of those energies' mean size.", "method": "Plane-wave PAW DFT. rev-vdW-DF2 made the structures and vibrations, from starts that learned potentials proposed, and r²SCAN+rVV10, optB88-vdW and RPBE are single points on those structures. optB88-vdW is close kin to rev-vdW-DF2, so their agreement shows little, and RPBE has no dispersion, so it binds large fragments too weakly. A star marks what is adsorbed. Each fragment is alone in its cell on a clean face, where a film that grows is crowded and rough. Energies are electronic, with no zero-point energy unless they say so. The slab is Al32Rh32, with its lowest 32 atoms held, in a cell of 1.01 nm² by 25 Å, with a dipole correction. Its k-mesh is 2×2 shifted for structures and 3×3 for energies, which are extrapolated from a Gaussian smearing of 0.2 eV. Each energy had a search for lower electronic states. rev-vdW-DF2's also tested for a magnet, and the other methods have spin only where it found one. Free molecules and solids were relaxed in rev-vdW-DF2 too, in cells and meshes of their own, and each method has one cutoff for them and the slab. Atoms count as bonded within 1.22 times the sum of their covalent radii plus 0.1 Å, and hollows of different stacking aren't told apart. Wavenumbers are with the slab held still, so by the reduced mass the stretch of a bond to one of its atoms is too low, by up to about half where that atom is much the lighter.", "search": "The learned potential PET-MAD relaxed 112 starts, which were made by docking it at random sites. It then tried 96 changes to the lowest. Another learned potential relaxed 144 more starts. DFT relaxed 3 of the proposed structures.", "known_errors": ["Against 9 binding energies of H, O and small molecules on Ru, Rh and Ir, derived from measurements, the mean absolute error was 0.33 eV (29% of the mean size) in rev-vdW-DF2, 0.49 (43%) in r²SCAN+rVV10, 0.33 (29%) in optB88-vdW and 0.29 (25%) in RPBE. In rev-vdW-DF2, all of them were too strong. RPBE's error is mostly that of NH₃ and two alkanes, which it binds too weakly or not at all. In rev-vdW-DF2, 7 differences between them of over 0.2 eV (0.61 on average) were 25% off, and 100% had the right sign. So rev-vdW-DF2 missed our pass mark (0.2 eV and 25%, with differences under 50% off and 85% right in sign). Trends between faces are barely tested. No measured case had a halogen, a precursor or a large ligand, or was on Mo or a compound.", "A random 75 early fragments were searched again, about three times as hard and from another seed. In rev-vdW-DF2 that found a state over 0.1 eV lower (3% of a mean formation energy) in 6 of them, by at most 0.8 eV. The larger ones among them had had about 50 to 65 starts on PET-MAD, where later ones have 112."], "first_starts_that_became_something_else_on_PET-MAD": {"cyclo[CCCHCHCH]*": 9, "CCHCHCC* + H*": 1, "CHCCHCHC*": 1, "cyclo[CCH(CHC)CH]*": 1}, "formation_energy_eV": {"reaction": "5 CH4(g) → CCHCHCHC* + 8.5 H2(g)", "rev-vdW-DF2": 6.42, "r²SCAN+rVV10": 7.19, "optB88-vdW": 6.46, "RPBE": 7.86, "range": "1.44 eV, 21% of their mean size (0.77 eV without RPBE)", "signs": "agree"}, "in_rev-vdW-DF2": {"bonded": "C to 1 Al and 2 Rh (×2)", "bonds_to_the_slab_Å": {"C1–Rh(s)": [2.02, 2.03], "C1–Al(s)": [2.24], "C8–Rh(s)": [2.02, 2.03], "C8–Al(s)": [2.24]}, "own_bonds_Å": {"C1–C2": 1.39, "C2–H3": 1.1, "C2–C4": 1.41, "C4–H5": 1.09, "C4–C6": 1.41, "C6–H7": 1.1, "C6–C8": 1.39}, "bader_charge_e": -1.2, "bader_charges_e": {"C1": -0.65, "C2": -0.01, "H3": 0.05, "C4": -0.01, "H5": 0.04, "C6": -0.01, "H7": 0.05, "C8": -0.65}, "work_function_eV": {"clean": 5.05, "with_it": 4.43}, "d_band_centre_of_the_bonded_atoms_when_clean_eV": -1.61, "largest_move_of_a_slab_atom_Å": 0.2, "wavenumbers_cm-1": "71 152 197 240 324 352 408 462 527 581 709 835 848 937 992 1157 1191 1237 1329 1446 1473 3022 3025 3071", "poses_and_their_eV_above_it_on_the_structures_mesh": [["C to 1 Al and 2 Rh (×2)", 0.0], ["C to 2 Al and 2 Rh; C to 1 Al and 2 Rh", 0.33]], "structure_Å": "C1 0.00 0.00 1.32; C2 -0.40 0.06 2.64; H3 -0.05 0.90 3.25; C4 -1.24 -0.88 3.27; H5 -1.48 -0.72 4.32; C6 -1.85 -1.99 2.64; H7 -2.52 -2.60 3.25; C8 -1.66 -2.35 1.32; Al(s) -1.47 1.11 0.03; Rh(s) 1.15 0.88 -0.09; Rh(s) -0.45 -1.44 -0.04; Al(s) -3.19 -1.34 0.03; Rh(s) -2.10 -3.73 -0.09"}, "run_times": ["a search for a fragment's poses with the learned potential PET-MAD (72 atoms): 305 s on 16 vCPUs (AMD EPYC).", "relaxations with a learned potential, and not DFT (72 atoms): 33 s on one shared H100.", "rev-vdW-DF2 relaxation of a slab, 4 runs (64 to 72 atoms): 21 to 469 s each on 16 vCPUs (AMD EPYC, Intel Xeon).", "rev-vdW-DF2 single point on a slab, with a search for lower electronic states, 3 runs (64 to 72 atoms): 12 to 153 s each on 16 vCPUs (AMD EPYC).", "r²SCAN+rVV10 single point on a slab, with a search for lower electronic states, 2 runs (64 to 72 atoms): 72 to 103 s each on 16 vCPUs (AMD EPYC).", "optB88-vdW single point on a slab, with a search for lower electronic states, 2 runs (64 to 72 atoms): 21 to 70 s each on 16 vCPUs (AMD EPYC, Intel Xeon).", "RPBE single point on a slab, with a search for lower electronic states, 2 runs (64 to 72 atoms): 18 to 49 s each on 16 vCPUs (AMD EPYC, Intel Xeon).", "rev-vdW-DF2 force constants of an adsorbate by finite differences in the DFT code, 2 runs (72 atoms): 233 to 687 s each on 16 vCPUs (AMD EPYC, Intel Xeon)."]}